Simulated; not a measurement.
{"formula": "Ag2CuPt2O6", "space_group": "C2/m", "property": "band gap", "method": {"name": "HSE06, without phonons or spin–orbit coupling, but for the values that name the coupling", "program": "dft", "known_error": "In our tests on nine magnetic oxides of copper, HSE06's gap was always wider than the measured one, by 1.4 eV on average."}, "notes": ["Whether the gap is direct is judged in the zone of the magnetic cell, which is twice as large as the crystal's primitive cell and folds its bands.", "That is with the moments along c, and is only an estimate, since a magnet's band edges may be other states in the two methods.", "The remaining notes are on the crystal's structure and ground state.", "r²SCAN binds monovalent Cu in oxides too weakly against divalent Cu and the metal, by about 0.1 eV for each Cu atom in our test against measurement. So it makes Cu₂O unstable against CuO and Cu, though the real one is stable.", "r²SCAN can choose the wrong magnetic order, or give one to a crystal that really has none."], "caution": "The crystal's structure or ground state is in some doubt; see the notes after the results.", "values": {"band_gap_eV": 2.47, "gap_type": "indirect", "least_direct_gap_eV": 2.66, "band_gap_with_spin_orbit_eV": 2.49, "sizes_of_the_largest_moments_within_atomic_spheres_μB": {"Cu": 0.76}}, "structure": {"cell": {"a": 5.28, "b": 9.412, "c": 7.06, "beta": 118.54}, "sites": [["Ag", "4g", 0, 0.3208, 0], ["Cu", "2c", 0, 0, 0.5], ["Pt", "4h", 0, 0.3362, 0.5], ["O", "4i", 0.2317, 0, 0.3474], ["O", "8j", 0.2741, 0.1741, 0.6635]], "relaxed_in": "r²SCAN", "starting_structure": "a calculated one from the Alexandria database"}, "ground_state": {"method": "r²SCAN", "program": "dft", "energy_above_hull_meV_per_atom": 28, "band_gap_eV": 0.65, "band_gap_with_spin_orbit_eV": 0.67, "magnetic_order": "antiferromagnetic"}, "notes_on_the_results": {"notes": ["The gap with spin–orbit coupling is HSE06's, plus the 0.02 eV that the coupling adds to the gap in r²SCAN on this structure.", "The remaining notes are on the crystal's structure and ground state.", "The crystal's relaxation moved far from the starting structure."]}, "run_times": {"this_property": ["HSE06 single point with band energies (22 atoms, 24 k-points, bands at 8 k-points, spin-polarised): 63 s on 16 vCPUs (AMD EPYC)."]}}